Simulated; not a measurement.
{"formula": "LiMn5I12", "space_group": "C2/m", "property": "magnetic ground state among collinear orders", "method": {"name": "r²SCAN+U+rVV10 (U = 1.7 eV on Mn)", "program": "dft", "known_error": "On oxides and halides with a U in our tests, it told rightly whether a magnet has a net moment or is an antiferromagnet in 158 of 184, missed measured ordered moments by 0.3 μB on average, and gave an order to 10 of 11 that really have none. Its competing phases and elements may have used any of our builds. Put on one zero, their energies agreed within 0.13 meV per atom in nine of ten, but about one magnetic run in fifty ended in another state."}, "notes": ["The moments are spins alone, and a site's is that within a sphere whose radius is about 0.4 of its atom's shortest bond.", "A label such as Mn1 counts that element's sites, in the structure's order.", "The values with spin–orbit coupling rest on a further run, with no atom moved and the spins started along c. All the others leave it out.", "The polarisation is averaged over about 0.1 eV."], "caution": "Some of these results are doubtful; see the notes after them.", "structure": {"cell": {"a": 7.12, "b": 12.335, "c": 13.913, "beta": 99.83}, "sites": [["Li", "2a", 0, 0, 0], ["Mn", "2d", 0, 0.5, 0.5], ["Mn", "4g", 0, 0.3333, 0], ["Mn", "4h", 0, 0.1665, 0.5], ["I", "4i", 0.1256, 0, 0.3771], ["I", "4i", 0.301, 0, 0.8784], ["I", "8j", 0.126, 0.3334, 0.3778], ["I", "8j", 0.2113, 0.1707, 0.1215]], "relaxed_in": "r²SCAN+U+rVV10 (U = 1.7 eV on Mn)", "starting_structure": "a guess, made by putting other elements into another crystal's structure, and relaxing or resizing it with learned potentials"}, "values": {"magnetic_order": "ferromagnetic", "kind_of_order_is_decided_in_this_method": false, "net_moment_μB_per_formula_unit": 24.0, "magnetisation_T": 0.46, "site_moments_μB": {"Mn1": 4.62, "Mn2": 4.52, "Mn3": 4.62, "I1": 0.05, "I2": -0.04, "I3": 0.05, "I4": -0.04}, "spin_polarisation_at_fermi_level_percent": 100, "whole_band_gap_of_the_insulating_spin_eV": 3.07, "with_spin_orbit": {"sizes_of_spin_moments_μB": {"Mn": 4.58}, "net_spin_moment_μB_per_formula_unit": 24.08}, "without_it_on_the_same_k_points": {"sizes_of_spin_moments_μB": {"Mn": 4.58}, "net_spin_moment_μB_per_formula_unit": 24.0}, "list_of_orders": [{"order": "parallel spins", "energy_meV_per_magnetic_atom": 0}, {"order": "spins opposed in none of the Mn3–Mn3 pairs at 4.11 Å, none of the Mn1–Mn3 pairs at 4.11 Å and half of the Mn1–Mn2 pairs at 7.25 Å", "energy_meV_per_magnetic_atom": 1.4}, {"order": "spins opposed in none of the Mn3–Mn3 pairs at 4.11 Å, none of the Mn1–Mn3 pairs at 4.11 Å and all of the Mn1–Mn2 pairs at 7.25 Å", "energy_meV_per_magnetic_atom": 2.0}, {"order": "spins opposed in all of the Mn3–Mn3 pairs at 4.11 Å, half of the Mn1–Mn3 pairs at 4.11 Å and none of the Mn1–Mn2 pairs at 7.25 Å", "energy_meV_per_magnetic_atom": 2.9}]}, "ground_state": {"method": "r²SCAN+U+rVV10", "program": "dft", "energy_above_hull_meV_per_atom": 21}, "notes_on_the_results": {"notes": ["By their coarse meshes of k-points, the list's energies can be several meV off.", "The magnetic order is undecided, since the lowest states are too close to rank with confidence. One of them has opposed spins and no net moment, and the values are for another.", "This is the lowest state found from 35 collinear starts. The list's distances and energies, per Mn, are from rougher runs with fewer k-points, on the structure relaxed from parallel spins. With the two compared states relaxed and with the full k-points, the best other state lies 1.4 meV per Mn higher. The list leaves out further states, from +2.8 up.", "The electrons with a U may settle in several states, and this is the lowest that a search found in this cell.", "The ground state's Fermi level lies about 0.2 eV below a gap of about 2.5 eV, with 1 hole between them for every 18 atoms. It is a half-metal, with its gap in the minority spin.", "The crystal comes out as a metal with its U, which suits insulators: a U favours moments, and an order of charges or orbitals that would open a gap can be missed."]}}